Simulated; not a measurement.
{"formula": "MgNi2In", "space_group": "P6_3/mmc", "property": "relaxed structure and formation energy", "method": {"name": "r²SCAN", "program": "dft", "known_error": "On alloys and other crystals with few anions or none in our tests, it missed measured formation enthalpies by 0.05 eV per atom and volumes by 1.5% on average. Its competing phases and elements may have used any of our builds. Put on one zero, their energies agreed within 0.13 meV per atom in nine of ten, but about one magnetic run in fifty ended in another state."}, "notes": ["A learned potential took the relaxation's first steps, and DFT finished it. No distortion of lower symmetry was looked for, except any that an order of spins or orbitals brings, so the crystal may be unstable against one.", "The hull is built from a list of measured and predicted phases of these elements, in the same method. Most of those were relaxed by a learned potential and then loosely by DFT, which in a few left the potential's cell as it was.", "In our tests the cohesive energies of 22 transition metals missed by 0.4 eV per atom on average, and a compound carries its elements' errors in proportion.", "The states at the Fermi level are averaged over about 0.1 eV.", "The formation energy is relative to hcp Mg, ferromagnetic fcc Ni and tetragonal In."], "values": {"formation_energy_eV_per_atom": -0.15, "energy_above_hull_meV_per_atom": 50, "cohesive_energy_eV_per_atom": 3.5, "band_gap_eV": 0.0, "states_at_fermi_level_per_eV_per_atom": 0.6, "unenhanced_sommerfeld_coefficient_mJ_per_K2_per_mol_of_atoms": 1.42, "density_g_per_cm3": 7.09, "volume_Å3_per_atom": 15.02, "magnetic_order": "none", "dimensions_of_bonding": 3, "is_polar": false, "nearest_neighbours_Å": {"Ni–Ni": 2.39, "Mg–Ni": 2.57, "Ni–In": 2.59}, "neighbours": {"Mg": "6 Ni at 2.57 Å and 6 In at 3.11 Å", "Ni": "4 Ni (1 at 2.39 and 3 at 2.84 Å), 3 Mg at 2.57 Å and 4 In (1 at 2.59 and 3 at 2.75 Å)", "In": "8 Ni (2 at 2.59 and 6 at 2.75 Å) and 6 Mg at 3.11 Å"}, "shortest_distances_of_other_pairs_Å": {"Mg–Mg": 3.78}, "lowest_mixture_of_other_formulas": [{"formula": "MgNi2", "space_group": "P6_3/mmc", "share_of_atoms": 0.375, "formation_energy_eV_per_atom": -0.167, "structure_is_from": "the Materials Project"}, {"formula": "MgNiIn", "space_group": "Fddd", "share_of_atoms": 0.375, "formation_energy_eV_per_atom": -0.218, "structure_is_from": "Alexandria"}, {"formula": "NiIn", "space_group": "P6/mmm", "share_of_atoms": 0.25, "formation_energy_eV_per_atom": -0.222, "structure_is_from": "the Materials Project"}], "energy_above_that_mixture_meV_per_atom": 50}, "structure": {"cell": {"a": 4.281, "c": 7.57}, "sites": [["Mg", "2a", 0, 0, 0], ["Ni", "4f", "1/3", "2/3", 0.5919], ["In", "2c", "1/3", "2/3", 0.25]], "relaxed_in": "r²SCAN", "before_relaxation": {"source": "a calculated one from the Open Quantum Materials Database", "space_group": "P6_3/mmc", "cell": {"a": 4.312, "c": 7.645}, "sites": [["Mg", "2a", 0, 0, 0], ["Ni", "4f", "1/3", "2/3", 0.5914], ["In", "2c", "1/3", "2/3", 0.25]]}}, "notes_on_the_results": {"notes": ["Another structure of this formula, one from the Materials Project in space group Fm-3m, lies 34 meV per atom below the crystal. That structure has a formation energy of −0.185 eV per atom and 14.3 Å³ per atom, and is listed with 4 atoms in its primitive cell. On its own mesh of k-points, that structure's gap is zero in r²SCAN. The Materials Project or the COD lists a sample in that space group.", "No lower state came from starting with parallel or opposed spins."]}, "run_times": {"relaxation_and_ground_state": ["The learned potential PET-OMat, first guess at the structure, which DFT may not use (8 atoms): 7 s on 4 vCPUs (AMD EPYC).", "r²SCAN single point, 9 runs (8 atoms): from 7 s to 23 s (both of those: 320 k-points, spin-polarised, light settings) on 4 vCPUs, summing to 1.9 min.", "r²SCAN single point, 2 runs (16 atoms, 160 k-points, spin-polarised, light settings): 7 to 10 s each on 16 vCPUs.", "r²SCAN relaxation (8 atoms, 405 k-points, 5 steps): 16 s on 4 vCPUs (Intel Xeon).", "r²SCAN relaxation (8 atoms, 1,008 k-points, 4 steps): 4 s on 16 vCPUs (AMD EPYC).", "r²SCAN single point with band energies (8 atoms, 486 k-points, bands at 155 k-points): 13 s on 4 vCPUs (AMD EPYC).", "Together these used 16 vCPU-minutes."]}}